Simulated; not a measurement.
{"title": "SiH₂Cl₂(g) → SiH₂Cl* + Cl*, at the two atoms of one dimer (bare Si and bare Sb) on otherwise H-covered Si(001)-2×1", "sort": "dissociative adsorption", "process": "epitaxy on Si from the vapour, or its doping, pretreatment or contamination", "equation": "SiH₂Cl₂(g) → SiH₂Cl* + Cl*", "surface": "H-covered Si(001)-2×1: rows of dimers, eight to a cell. Each dangling bond bears H, except at the reacting site. The site is the two atoms of one dimer (Si and Sb), which are bare. What it costs to uncover a site isn't counted. In the equation, * marks a group on the surface.", "molecules": ["dichlorosilane"], "series": [{"series": "dissociative adsorption, as the site's atoms change (reaction: SiH₂Cl₂(g) → SiH₂Cl* + Cl*; crystal: Si; face: (001)-2×1; cover of the other sites: H; site: the two atoms of one dimer)", "what_changes": "the site's atoms", "here": "at the two atoms of one dimer (bare Si and bare Sb)"}, {"series": "dissociative adsorption, as the reaction changes (crystal: Si; face: (001)-2×1; cover of the other sites: H; at the two atoms of one dimer (bare Si and bare Sb))", "what_changes": "the reaction", "here": "SiH₂Cl₂(g) → SiH₂Cl* + Cl*"}], "method": {"slab": "The slab has 7 atomic layers, and was built at the bulk's r²SCAN+rVV10 lattice constants. Its lowest two layers are held, as is the underside's ending of H. The top's reconstruction and cover were chosen, and weren't tested against others. For this record DFT relaxed all but the 64 held atoms of the slab's 158 (Si₁₁₁SbH₄₆), in a periodic cell of 15.37 by 15.37 Å at 90° (2.36 nm²) that is 27.5 Å high.", "dft": "Plane-wave PAW DFT in our DFT code, with a cutoff of 510 eV (around which the plane waves fade out), the single k-point (0.25, 0.25), Gaussian smearing of 0.02 eV and a dipole correction. Each gas is one molecule in a box, at the same cutoff. Structures were converged on r²SCAN+rVV10's own forces, to 0.03 eV/Å unless a doubt says otherwise, by our optimiser, in which a learned potential only chooses the next point. Each energy is then a single point with a search for lower electronic states, magnetic ones included. The values in HSE06-D3(BJ), rev-vdW-DF2 and RPBE are such single points on r²SCAN+rVV10's structures, and not those methods' own minima or saddles. RPBE has no dispersion term, so can put a state that dispersion binds, as it does a large adsorbed molecule, far too high.", "search": "Paths were searched with the potential PET-MAD (PET-MAD-S 1.6, learned from r²SCAN without spin), with D3(BJ) added. From 2 choices of reacting atoms it relaxed 109 poses with the bonds half made, tried to climb from 19 of them to saddles, and drove the bonds from 26 other starts, and found 3 paths, repeats included. The choices were of these sorts: SiH₂Cl goes to the Si atom and Cl to the Sb atom; SiH₂Cl goes to the Sb atom and Cl to the Si atom. 3 of the lowest paths were then tried in DFT. The record gives one that runs downhill from the gas if there is one, and otherwise the lowest, preferring those without side reactions. Each saddle has a negative curvature in DFT, and was followed down on both sides. A lower path, or another reaction altogether, may exist. Any barrier between the gas and the path's start wasn't searched for in DFT.", "clusters": "A value “on a cluster” is the slab's in HSE06-D3(BJ), plus the named method's less HSE06-D3(BJ)'s on H14Cl2SbSi9, which is cut from each structure around the reacting atoms, with H on its 12 cut bonds. A gas is its own cluster. Those runs are our DFT code's, all-electron and scalar-relativistic, with the functionals in x2c-TZVPPall with added diffuse functions, and with no counterpoise correction. Whatever the cluster leaves out, such as most of a molecule's binding by dispersion, stays the hybrid's. As a test of the cut, the change from r²SCAN+rVV10 to HSE06-D3(BJ) in the barrier differs by 0.11 eV between cluster and slab, or 11% of that value.", "zero_point_terms": "They are harmonic, from the vibrations of 13 atoms at and around the reacting bonds, with all the others held. Each is for r²SCAN+rVV10's own states, and needn't suit a method whose value is between others.", "warnings": "The optimiser's points go through the program's interface for dynamics, which can warn of a trajectory's energy whenever the search jumps to an unrelated structure. A real change of electronic state at a given structure shows against its single point, and is then listed as a doubt."}, "known_errors": ["This sort of step missed our check against measurements. Against 3 measured activation energies of hydrides' and HCl's sticking on Si(001) and Ge(001), with zero-point terms added and the lowest of our mechanisms for each, r²SCAN+rVV10 was off by 0.33 eV on average (98% of their mean size), and too low in each. On the same structures the error was 0.26 eV (77%) in HSE06-D3(BJ), 0.21 eV (62%) in rev-vdW-DF2, 0.19 eV (57%) in RPBE. An apparent activation energy of sticking is only a rough measure of the saddle's energy from the gas.", "In 94 random steps of this kind, a second search with two to four times the tries found a path more than 0.1 eV lower, or one with no barrier, in 6, where barriers averaged 1.0 eV. Six slower ones hadn't ended, and neither search can find a mechanism that wasn't among its routes.", "On our structures, mostly of non-metals, VASP's single points repeated 133 of r²SCAN+rVV10's barriers to 0.008 eV on average (1% of their mean size), and 159 reaction energies to 0.012 eV (1%). A finer k-mesh moved such values by under 0.01 eV on average (under 1%), and by 0.17 eV at most.", "Energies are electronic ones, extrapolated to no smearing, with no zero-point, thermal or entropy terms and no spin–orbit coupling. They hold for this slab and coverage, and the slab's size wasn't varied for this case."], "doubts": ["Some of these results are doubtful; see the notes after them."], "reacting_bonds": {"site_and_mechanism": "SiH₂Cl goes to the Si atom and Cl to the Sb atom", "bonds_to_form": ["Si159–Si11", "Cl160–Sb12"], "bonds_to_break": ["Si159–Cl160"]}, "outcome": "One saddle was found on the path.", "values": [{"quantity": "barrier, with further reactions", "definition": "The energy of the saddle less that of the path's start. It isn't that of the equation as written, since other bonds have changed too (in the saddle, Sb12–Si39 and Sb12–Si43 parted; in the path's start, Sb12–Si39 and Sb12–Si43 parted).", "eV": {"r²SCAN+rVV10": 0.97, "HSE06-D3(BJ)": 1.14, "rev-vdW-DF2": 0.77, "RPBE": 1.12, "ωB97M-V on a cluster": 1.33}, "agreement": "The slab's 3 methods with dispersion span 0.37 eV, or 38% of r²SCAN+rVV10's value.", "zero_point_term_to_add_eV": {"r²SCAN+rVV10": -0.05}}, {"quantity": "saddle's energy from the gas, with further reactions", "definition": "The energy of the saddle less that of the reactants apart. It's negative where the saddle lies below the gas's level. It isn't that of the equation as written, since other bonds have changed too (in the saddle, Sb12–Si39 and Sb12–Si43 parted; in the surface before the step, Sb12–Si39 and Sb12–Si43 parted).", "eV": {"r²SCAN+rVV10": 0.63, "HSE06-D3(BJ)": 0.63, "rev-vdW-DF2": 0.42, "RPBE": 1.33, "ωB97M-V on a cluster": 0.89}, "agreement": "The slab's 3 methods with dispersion agree on the sign, and span 0.21 eV, or 33% of r²SCAN+rVV10's value. RPBE, without dispersion, has the same sign as r²SCAN+rVV10.", "zero_point_term_to_add_eV": {"r²SCAN+rVV10": -0.04}}, {"quantity": "reverse barrier, with further reactions", "definition": "The energy of the saddle less that of the path's end. It isn't that of the equation as written, since other bonds have changed too (in the saddle, Sb12–Si39 and Sb12–Si43 parted; in the path's end, Sb12–Si39 and Sb12–Si43 parted).", "eV": {"r²SCAN+rVV10": 0.68, "HSE06-D3(BJ)": 0.83, "rev-vdW-DF2": 0.55, "RPBE": 0.72, "ωB97M-V on a cluster": 0.91}, "agreement": "The slab's 3 methods with dispersion span 0.28 eV, or 41% of r²SCAN+rVV10's value.", "zero_point_term_to_add_eV": {"r²SCAN+rVV10": -0.03}}, {"quantity": "largest rise, with further reactions", "definition": "Each method's own largest rise from one state to a later one, between the reactants and the products, among the states that it calculated. In r²SCAN+rVV10 it's from the path's start to the saddle. It isn't that of the equation as written, since other bonds have changed too (in the saddle, Sb12–Si39 and Sb12–Si43 parted; in the path's start, Sb12–Si39 and Sb12–Si43 parted).", "eV": {"r²SCAN+rVV10": 0.97, "HSE06-D3(BJ)": 1.14, "rev-vdW-DF2": 0.77, "RPBE": 1.33, "ωB97M-V on a cluster": 1.33}, "agreement": "The slab's 3 methods with dispersion span 0.37 eV, or 38% of r²SCAN+rVV10's value.", "zero_point_term_to_add_eV": {"r²SCAN+rVV10": -0.05}}, {"quantity": "reaction energy, with further reactions", "definition": "The energy of the path's end less that of the reactants apart. It's negative where the step releases energy. The product is the minimum in which this path ends, and may not be the lowest. It isn't that of the equation as written, since other bonds have changed too (in the path's end, Sb12–Si39 and Sb12–Si43 parted; in the surface before the step, Sb12–Si39 and Sb12–Si43 parted).", "eV": {"r²SCAN+rVV10": -0.05, "HSE06-D3(BJ)": -0.2, "rev-vdW-DF2": -0.13, "RPBE": 0.6, "ωB97M-V on a cluster": -0.02}, "agreement": "The slab's 3 methods with dispersion agree on the sign, and span 0.15 eV. RPBE, without dispersion, has the opposite sign to r²SCAN+rVV10.", "zero_point_term_to_add_eV": {"r²SCAN+rVV10": -0.01}}], "notes": ["No rate is given, since the barrier or the vibrations that were calculated don't support one."], "states": {"about": "All of these are r²SCAN+rVV10's, unless a key names another method. An atom's number is its place in the cell, and a bonded neighbour is any atom within about 1.3 times the sum of the covalent radii, which at a saddle can be a mere contact. Energies count from the surface before the step, with any arriving gas far away. An imaginary wavenumber is from DFT's curvature along a direction that the optimiser's model gave, so its size is a lower limit. Stiff vibrations are the harmonic ones above 1300 cm⁻¹, of the atoms around the reacting bonds alone. Bader's charges are left out where their basins were doubtful, and on a slab with covalent bonds between like atoms, where their signs can mislead. Löwdin's are on another scale, and are too positive by the electrons that their orbitals miss, as their mean shows. Atoms' moments are Hirshfeld's. A slab's gap and edges are those of the whole thin slab at its k-points, surface states and underside included, so they aren't the material's own. Those points omit Γ, so they can overstate even the slab's gap, and serve only to compare states. Where a molecule has no bound empty level, its LUMO is a state of its box. The dipole is the whole cell's, and is positive where its positive end is on top.", "in_order": [{"state": "the surface before the step", "is": "a minimum", "bonded_neighbours_Å": {"Si11": "Si27 2.34, Si23 2.34, Sb12 2.66", "Sb12": "Si24 2.61, Si28 2.61, Si11 2.66"}, "loewdin_charges_e": {"Si11": 0.02, "Sb12": 0.1, "mean of all atoms": 0.04}, "moments_muB": {"cell": 1.0, "Si11": 0.61}, "gap_eV": {"r²SCAN+rVV10": 1.26, "HSE06-D3(BJ)": 1.57}, "band_edges_from_the_vacuum_eV": {"r²SCAN+rVV10": {"highest_filled": -5.11, "lowest_empty": -3.85}, "HSE06-D3(BJ)": {"highest_filled": -5.28, "lowest_empty": -3.71}}, "dipole_e_Å": 0.17}, {"state": "the arriving gas", "is": "a molecule of SiH₂Cl₂", "lengths_Å": {"Si159–Cl160": 2.04}, "stiff_vibrations_per_cm": [2268, 2280], "bonded_neighbours_Å": {"Si159": "H162 1.47, H163 1.47, Cl160 2.04, Cl161 2.04", "Cl160": "Si159 2.04"}, "loewdin_charges_e": {"Si159": 0.97, "Cl160": -0.24, "mean of all atoms": 0.07}, "homo_lumo_gap_eV": {"r²SCAN+rVV10": 7.38, "HSE06-D3(BJ)": 8.03}}, {"state": "the path's start", "is": "a minimum", "energy_eV": -0.34, "lengths_Å": {"Si159–Si11": 3.62, "Cl160–Sb12": 4.46, "Si159–Cl160": 2.05}, "stiff_vibrations_per_cm": [2243, 2271], "bonded_neighbours_Å": {"Si11": "Si23 2.34, Si27 2.34, Sb12 2.65", "Sb12": "Si24 2.61, Si28 2.61, Si11 2.65", "Si159": "H163 1.47, H162 1.48, Cl161 2.05, Cl160 2.05", "Cl160": "Si159 2.05"}, "loewdin_charges_e": {"Si11": 0.01, "Sb12": 0.11, "Si159": 0.92, "Cl160": -0.23, "mean of all atoms": 0.04}, "moments_muB": {"cell": 1.0, "Si11": 0.55}, "gap_eV": {"r²SCAN+rVV10": 1.22, "HSE06-D3(BJ)": 1.53}, "dipole_e_Å": -0.01}, {"state": "the saddle", "is": "a saddle", "energy_eV": 0.63, "lengths_Å": {"Si159–Si11": 2.37, "Cl160–Sb12": 3.27, "Si159–Cl160": 2.5}, "angles_deg": {"Cl160–Si159–Si11": 78, "Si159–Cl160–Sb12": 93}, "imaginary_wavenumber_per_cm": 236, "stiff_vibrations_per_cm": [1939, 2240], "bonded_neighbours_Å": {"Si11": "Si23 2.35, Si27 2.36, Si159 2.37, Sb12 2.65", "Sb12": "Si28 2.60, Si24 2.62, Si11 2.65", "Si159": "H163 1.48, H162 1.53, Cl161 2.08, Cl160 2.50, Si11 2.37", "Cl160": "Si159 2.50"}, "loewdin_charges_e": {"Si11": 0.07, "Sb12": 0.21, "Si159": 0.68, "Cl160": -0.4, "mean of all atoms": 0.04}, "moments_muB": {"cell": 1.0, "Cl160": 0.17}, "gap_eV": {"r²SCAN+rVV10": 0.12, "HSE06-D3(BJ)": 0.29}, "dipole_e_Å": -0.5}, {"state": "the path's end", "is": "a minimum", "energy_eV": -0.05, "lengths_Å": {"Si159–Si11": 2.34, "Cl160–Sb12": 2.55, "Si159–Cl160": 3.69}, "stiff_vibrations_per_cm": [2182, 2242], "bonded_neighbours_Å": {"Si11": "Si159 2.34, Si23 2.34, Si27 2.35, Sb12 2.63", "Sb12": "Cl160 2.55, Si28 2.61, Si11 2.63, Si24 2.73", "Si159": "H163 1.48, H162 1.49, Cl161 2.07, Si11 2.34", "Cl160": "Sb12 2.55"}, "loewdin_charges_e": {"Si11": 0.0, "Sb12": 0.43, "Si159": 0.64, "Cl160": -0.41, "mean of all atoms": 0.04}, "moments_muB": {"cell": 1.0, "Sb12": 0.3, "Si24": 0.22, "Cl160": 0.22}, "gap_eV": {"r²SCAN+rVV10": 0.71, "HSE06-D3(BJ)": 1.07}, "dipole_e_Å": -0.24}]}, "structures": {"about": "Positions in Å of the reacting groups and the atoms that hold them, with the vacuum along +z. The slab is periodic in its plane, so two bonded atoms may be printed a cell apart. The minima and saddles are r²SCAN+rVV10's.", "the path's start": "Si11 8.37 7.68 14.94; Sb12 10.97 7.69 15.44; Si23 7.79 5.75 13.76; Si24 11.42 5.74 13.76; Si27 7.79 9.62 13.77; Si28 11.42 9.63 13.76; Si159 6.12 8.70 17.59; Cl160 7.95 9.17 18.37; Cl161 4.66 9.28 18.91; H162 5.92 9.46 16.34; H163 6.04 7.24 17.40", "the saddle": "Si11 8.36 7.67 14.99; Sb12 10.97 7.67 15.41; Si23 7.79 5.76 13.74; Si24 11.45 5.72 13.72; Si27 7.79 9.62 13.79; Si28 11.42 9.63 13.75; Si159 7.05 7.77 16.97; Cl160 9.04 9.14 17.60; Cl161 5.86 9.46 17.22; H162 5.96 6.91 16.32; H163 7.34 7.00 18.20", "the path's end": "Si11 8.23 7.67 14.99; Sb12 10.83 7.72 15.41; Si23 7.79 5.75 13.74; Si24 11.45 5.67 13.72; Si27 7.78 9.64 13.79; Si28 11.42 9.68 13.78; Si159 7.08 7.48 17.02; Cl160 10.36 9.10 17.51; Cl161 6.15 9.27 17.49; H162 5.99 6.49 16.82; H163 7.92 7.05 18.16"}, "notes_on_the_results": {"doubts": ["As the surface before the step was relaxed, Sb12–Si39 and Sb12–Si43 parted, so it may differ from its description."]}, "run_times": ["relaxations with the learned potential PET-MAD and D3(BJ) (158 atoms): 91 s on 8 vCPUs (AMD EPYC).", "search for the step's paths with the learned potential PET-MAD and D3(BJ) (163 atoms): 5,050 s on 16 vCPUs (AMD EPYC).", "r²SCAN+rVV10 relaxation in our DFT code, with the learned potential PET-MAD choosing the steps, 4 runs (158 to 163 atoms): 409 to 665 s each on 16 vCPUs (AMD EPYC, Intel Xeon).", "r²SCAN+rVV10 single point in our DFT code, with a search for lower electronic states, 7 runs (158 to 163 atoms): 178 to 987 s each on 16 vCPUs (AMD EPYC, Intel Xeon).", "r²SCAN+rVV10 relaxation of a molecule in our DFT code, with the learned potential PET-MAD choosing the steps (5 atoms): 17 s on 8 vCPUs (AMD EPYC).", "r²SCAN+rVV10 single point of a molecule in our DFT code, with a search for lower electronic states (5 atoms): 21 s on 8 vCPUs (AMD EPYC).", "r²SCAN+rVV10 search for saddles and their ends in our DFT code, with the learned potential PET-MAD choosing the steps (163 atoms): 8,764 s on 16 vCPUs (AMD EPYC).", "rev-vdW-DF2 single point of a molecule in our DFT code, with a search for lower electronic states (5 atoms): 11 s on 8 vCPUs (AMD EPYC).", "RPBE single point of a molecule in our DFT code, with a search for lower electronic states (5 atoms): 7 s on 8 vCPUs (AMD EPYC).", "HSE06-D3(BJ) single point of a molecule in our DFT code, with a search for lower electronic states (5 atoms): 16 s on 8 vCPUs (AMD EPYC).", "rev-vdW-DF2 single point in our DFT code, with a search for lower electronic states (158 atoms): 101 s on 16 vCPUs (AMD EPYC).", "RPBE single point in our DFT code, with a search for lower electronic states (158 atoms): 80 s on 16 vCPUs (AMD EPYC).", "HSE06-D3(BJ) single point in our DFT code, with a search for lower electronic states (158 atoms): 26 s on one H200.", "rev-vdW-DF2 single points on 3 structures in our DFT code, with a search for lower electronic states (163 atoms): 698 s on 16 vCPUs (Intel Xeon).", "RPBE single points on 3 structures in our DFT code, with a search for lower electronic states (163 atoms): 449 s on 16 vCPUs (AMD EPYC).", "HSE06-D3(BJ) single points on 3 structures in our DFT code, with a search for lower electronic states (163 atoms): 69 s on one H200.", "r²SCAN+rVV10 force constants by finite differences in our DFT code, 4 runs (158 to 163 atoms): 1,767 to 3,708 s each on 16 vCPUs (AMD EPYC, Intel Xeon).", "r²SCAN+rVV10 force constants by finite differences in our DFT code (5 atoms): 58 s on 8 vCPUs (AMD EPYC).", "search for the lowest product with the learned potential PET-MAD and D3(BJ) (163 atoms): 431 s on 16 vCPUs (AMD EPYC).", "single points of a molecule or a capped cluster in HSE06-D3(BJ), ωB97M-V, r²SCAN+rVV10, in a triple-zeta basis, in our DFT code, 5 runs (5 to 26 atoms): 3 to 290 s each on 8 vCPUs (AMD EPYC)."]}